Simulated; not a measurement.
{"formula": "Sc8Ge3SeS4", "space_group": "R-3m", "property": "plasma frequency and Fermi velocity", "method": {"name": "r²SCAN", "program": "The DFT code and BoltzTraP2 26.3.1", "known_error": "In our tests on 28 metals, its plasma frequencies missed the measured ones by 13% in the median and were mostly too high, most of all in the magnets Fe and FeSn, at 1.7 and 2.6 times the measured."}, "notes": ["BoltzTraP2 interpolated the bands from 189 irreducible k-points. The sums over the Fermi surface are at 300 K, without spin–orbit coupling. The plasma frequency is Drude's, unscreened. All electrons are taken to have one mean free path λ, which isn't calculated. Correlations that make electrons heavier are left out."], "values": {"plasma_frequency_eV": 3.74, "rms_fermi_velocity_1e5_m_per_s": 6.57, "resistivity_times_mean_free_path_1e-16_ohm_m2": 23.3}, "structure": {"cell": {"a": 7.588, "c": 18.641}, "sites": [["Sc", "6c", 0, 0, 0.25], ["Sc", "18h", 0.1629, 0.8371, 0.0832], ["Ge", "9d", 0.5, 0, 0.5], ["Se", "3b", 0, 0, 0.5], ["S", "3a", 0, 0, 0], ["S", "9e", 0.5, 0, 0]], "relaxed_in": "r²SCAN", "starting_structure": "a calculated one from the Alexandria database"}, "ground_state": {"method": "r²SCAN", "program": "dft", "energy_above_hull_meV_per_atom": 13, "magnetic_order": "none"}, "notes_on_the_results": {"notes": ["On their own k-mesh, these sums have 0.24 states per eV and atom at the Fermi level.", "The resistivity times λ is 23.2 × 10⁻¹⁶ Ω m² in the ab plane and 23.5 along c, with a harmonic mean of 23.3."]}, "run_times": {"this_property": ["r²SCAN single point with band energies, 5 runs (16 atoms, 196 k-points): from 9 s (bands at 32 k-points) to 43 s (bands at 320 k-points) on 16 vCPUs (AMD EPYC), summing to 2.1 min.", "BoltzTraP2, band interpolation and Boltzmann transport, 3 runs (16 atoms, 6 bands): from 3 s (32 irreducible k-points) to 4 s (189 irreducible k-points) on 4 vCPUs (AMD EPYC), summing to 10 s.", "Together these used 34 vCPU-minutes."]}}